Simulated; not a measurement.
{"formula": "AgBiFe2O6(O2)", "space_group": "P1", "property": "effective masses", "method": {"name": "r²SCAN+U without spin–orbit coupling or phonons, as the bare bands' conductivity masses, averaged over each edge's carriers at 300 K", "program": "The DFT code and BoltzTraP2 26.3.1"}, "notes": ["A carrier's mass is the harmonic mean over directions.", "The distance to the next band is the least at one k-point, among the states within 0.1 eV of the edge.", "The moments are held in their order, which a real crystal may have lost at 300 K. Another order, even of nearly the same energy, can halve or double a heavy mass.", "These masses can depend strongly on the U, and with the same U two codes differed by a quarter in one of our tests. Real carriers in such a crystal may hop as small polarons, which are left out.", "The remaining notes are on the crystal's structure and ground state.", "In our tests on oxides, the gap in r²SCAN with a U missed measured ones by 0.5 eV on average, and was about as often too wide as too narrow.", "r²SCAN+U can choose the wrong magnetic order, or give one to a crystal that really has none."], "caution": "Some of these results are doubtful; see the notes after them.", "structure": {"cell": {"a": 5.176, "b": 5.337, "c": 6.199, "alpha": 68.15, "beta": 79.24, "gamma": 85.45}, "sites": [["Ag", "1a", 0, 0, 0], ["Bi", "1a", 0.7202, 0.2356, 0.4101], ["Fe", "1a", 0.1661, 0.7362, 0.5416], ["Fe", "1a", 0.6193, 0.585, 0.7795], ["O", "1a", 0.0857, 0.0571, 0.2833], ["O", "1a", 0.3254, 0.7204, 0.0362], ["O", "1a", 0.3332, 0.4316, 0.7141], ["O", "1a", 0.4097, 0.6599, 0.2328], ["O", "1a", 0.4415, 0.907, 0.5714], ["O", "1a", 0.7088, 0.2727, 0.0322], ["O", "1a", 0.8848, 0.8774, 0.7515], ["O", "1a", 0.8933, 0.5498, 0.5281]], "relaxed_in": "r²SCAN+U (U = 2.5 eV on Fe)", "starting_structure": "a calculated one from the Alexandria database"}, "values": {"electron_mass_mₑ": 5.9, "electron_masses_by_direction_mₑ": {"at 16° from [101]": 2.7, "at 21° from the normal to the bc plane": 13, "at 5° from the normal to the ac plane": 17}, "electron_density_of_states_mass_mₑ": 9.6, "effective_density_of_conduction_states_at_300_K_per_cm3": 7.4e+20, "distance_to_the_next_conduction_band_of_its_spin_eV": 0.11, "hole_mass_mₑ": 3.5, "hole_masses_by_direction_mₑ": {"at 17° from [01−1]": 2.6, "at 8° from [111]": 3.2, "at 22° from the normal to the bc plane": 6.9}, "hole_density_of_states_mass_mₑ": 3.6, "effective_density_of_valence_states_at_300_K_per_cm3": 1.7e+20, "distance_to_the_next_valence_band_of_its_spin_eV": 0.27}, "ground_state": {"method": "r²SCAN+U", "program": "dft", "energy_above_hull_meV_per_atom": 156, "magnetic_order": "antiferromagnetic"}, "notes_on_the_results": {"notes": ["The gap of these bands, 0.27 eV, is well under HSE06's, 0.83, but HSE06 can overstate the gaps of such compounds, so either may be the nearer.", "The real crystal may be a metal, without these band edges.", "The magnetic cell is twice as large as the crystal's primitive cell. That folds the bands, so the next band can be the same one, brought from another wavevector."], "on_the_method": {"known_error": "We have no test on magnets or on bands as narrow as its electrons' and holes', whose masses depend strongly on the functional and the U, and whose real carriers often hop as small polarons."}}, "run_times": {"this_property": ["r²SCAN+U single point with band energies, 6 runs (24 atoms, 144 k-points, spin-polarised): from 33 s (bands at 1 k-point) to 2.5 min (bands at 320 k-points) on 16 vCPUs (AMD EPYC), summing to 9.5 min.", "BoltzTraP2, band interpolation and Boltzmann transport (24 atoms, 12 bands, 410 irreducible k-points): 9 s on 4 vCPUs (Intel Xeon).", "Together these used 2.6 vCPU-hours."]}}